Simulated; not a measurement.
{"property": "XPS core-level shifts at a defect", "host": "zinc-blende InP", "formula": "InP", "space_group": "F-43m", "defect": "an interstitial P", "symbol": "P_i(+1)", "charge": 1, "series": ["Core-level shifts of the host's atoms around native defects in zinc-blende InP"], "method": "Every value is calculated by DFT, and not measured, in the plane-wave PAW program VASP 6.6.1. The cell has 216 sites, on a lattice from r²SCAN in our DFT code, with one mean-value k-point, a cutoff of 320 eV and the PAW files In and P_GW. The In that gets a hole has In_d instead, whose d shell is in the valence, both with the hole and without, but not in the relaxation or the table of atoms. The start is the lowest state of this charge in an earlier search of many sites, shapes and spins, in r²SCAN and HSE06. Its relaxation is in the meta-GGA r²SCAN, as a closed shell. That state's bonds, charges and core levels are used to choose at most three atoms, within 5.5 Å of the defect. On that structure, r²SCAN, the screened hybrid HSE06 and the GGA PBEsol give each one's binding energy as the difference of two total energies (ΔSCF), without and with a whole core hole. Its electron leaves the cell, the valence electrons relax, and the atoms and the other core electrons are held. The hole has no spin, and there is no spin–orbit coupling. Such an energy holds a constant of the PAW file, so only its shift is given, from a reference in the same supercell. Our own code aligns each cell with the perfect one by its far atoms' core levels, and takes out the potential of a charged defect's images, as Kumagai and Oba's point charges (Phys. Rev. B 89, 195205) in the crystal's calculated static permittivity. Bader charges are from critic2, with the smooth valence density summed in the whole density's basins, so they can differ from all-electron ones. The warm-ups start from neutral atoms' density, which in a charged cell draws a harmless warning from VASP's mixer (BRMIX).", "definitions": "A positive shift is to a higher binding energy. It's that between two peaks of one sample, with one Fermi level, in the limit of few defects. A defect that moves the Fermi level also moves all the peaks together, which isn't counted. A charged defect's own potential is counted, with no screening by free carriers or by a nearby defect of the other sign. The initial-state part is from the Kohn–Sham core level in the ground state, and the screening part is the rest, which is negative where the electrons screen the hole better than at the reference. The final state is the one that an SCF with a closed shell reached, and there are no satellites, widths or intensities. Few atoms lie beside a dilute defect, so a shift doesn't show that its peak could be seen. A small v is a vacancy.", "lab_check": "This method missed its lab check, whose mark was a mean miss of 25%. On 36 shifts of a host's atom with one or two known bonds changed, r²SCAN's mean miss was 0.63 eV, or 56% of the measured shifts' mean size (59% in HSE06 and 52% in PBEsol). Of the 34 that were measured at 0.3 eV or more, it gave 33 the right sign and 1 almost no shift, but it gave the smaller shift of Si–H in silicon the wrong sign. All are lines of O, C, Si, Ge or As, so no metal's line was checked, and none was measured at a lone defect in a bulk crystal. They are of the same bond at a surface, at an interface or in a film, where its strain, screening and charge differ. Our shift was too large in 13 of the 14 where our defect was charged (mostly O–H), and too small in 15 of the 22 where it was neutral. On 6 shifts between two forms of a guest, mostly in heavily doped or implanted samples, r²SCAN's mean miss was 2.55 eV (89%), with every sign right. Most of that miss is from two shifts in SiO₂ between forms of opposite charge, which it made about 2.5 times too large.", "known_error": "In our tests in r²SCAN, a cell about twice as large moved 35 shifts at 16 charged defects by a mean 0.02 eV (1.5% of their mean size) and at most 0.08, and 12 shifts at 6 neutral ones by a mean 0.04 eV (6%) and at most 0.15, at a deep defect in silicon. A cutoff of 600 eV with harder PAW files for the light elements moved 20 shifts by a mean 0.01 eV (0.7%). Like atoms' core levels in the perfect cells differ by up to 0.04 eV, and mostly by under 0.01, so a shift of under 0.1 eV means little. Searching 47 defects again, with three times the random moves, found a state that was over 0.1 eV lower at 5 of their 154 stable charges (3%), all in oxides.", "notes": ["With one k-point, atoms that should be alike beside a deep defect in silicon can differ in their places and shifts, and the most shifted of them is the one given. This host's narrow gap probably gives it the same error.", "In our tests on a few gas molecules, the frozen core of this PAW file for P made P 2p shifts about 8% larger than all-electron ΔSCF's in PySCF."], "lines": [{"line": "P 2p", "atom": "P1", "which": "part of the defect itself, on no site of P's own or sharing one", "neighbours_in_r²SCAN": "2 P at 2.22 Å and 1 In at 2.46 Å", "Bader_charge_in_r²SCAN_e": -0.28, "against": "the line of P in the perfect crystal", "shift_eV": {"r²SCAN": 0.91, "HSE06": 0.9, "PBEsol": 0.8}, "agreement_between_methods": "The three methods agree on the sign. They span 0.11 eV, or 13% of their mean size.", "parts_in_r²SCAN_eV": {"initial_state": 0.72, "screening": 0.19}, "alignment_and_images_included_in_r²SCAN_eV": 0.21, "reference_sites_in_r²SCAN": [{"neighbours": "4 In at 2.56 Å", "Bader_charge_e": -0.82}]}, {"line": "In 3d", "atom": "In2", "which": "part of the defect itself, on no site of In's own or sharing one", "neighbours_in_r²SCAN": "3 P at 2.45 to 2.48 Å", "Bader_charge_in_r²SCAN_e": 0.75, "against": "the line of In in the perfect crystal", "shift_eV": {"r²SCAN": 0.59, "HSE06": 0.63, "PBEsol": 0.51}, "agreement_between_methods": "The three methods agree on the sign. They span 0.12 eV, or 21% of their mean size.", "parts_in_r²SCAN_eV": {"initial_state": 0.67, "screening": -0.08}, "alignment_and_images_included_in_r²SCAN_eV": 0.21, "reference_sites_in_r²SCAN": [{"neighbours": "4 P at 2.56 Å", "Bader_charge_e": 0.82}]}], "structure_in_r²SCAN": {"shape": "One P lies between the sites, with 2 P at 2.22 Å and 1 In at 2.46 Å. One In lies between the sites, with 3 P at 2.45 to 2.48 Å. A 4-fold site of In is empty, 1.54 Å from the P and 1.05 Å from the In. Those two atoms are 2.46 Å apart.", "largest_force_eV_per_Å": 0.03, "triplet_above_the_closed_shell_at_this_structure_and_k_point_eV": 1.46, "primitive_cell_Å": ["2.9534 -2.9534 0.0000", "-2.9534 0.0000 -2.9533", "2.9534 2.9534 0.0000"], "supercell_matrix": [[-3, -6, -3], [-3, 0, 3], [-3, 0, -3]], "nearest_image_Å": 17.7}, "run_times": ["r²SCAN relaxation in VASP, with core levels and a triplet's single point (217 atoms): 986 s on 16 vCPUs (Intel Xeon).", "r²SCAN relaxation of the perfect cell in VASP, with core levels (216 atoms): 286 s on 16 vCPUs (Intel Xeon).", "r²SCAN single point in VASP, and its Bader charges in critic2, 2 runs (216 to 217 atoms): 446 to 541 s each on 16 vCPUs (AMD EPYC).", "r²SCAN single points without a core hole and with each, in VASP, from a semilocal warm-up, 4 runs (216 to 217 atoms): 490 to 1,057 s each on 16 vCPUs (AMD EPYC, Intel Xeon).", "HSE06 single point without a core hole, in VASP, from a semilocal warm-up, 4 runs (216 to 217 atoms): 2,159 to 2,700 s each on 16 vCPUs (AMD EPYC).", "HSE06 single point with a core hole, in VASP, from a semilocal warm-up, 4 runs (216 to 217 atoms): 1,461 to 2,738 s each on 16 vCPUs (AMD EPYC).", "PBEsol single points without a core hole and with each, in VASP, from a semilocal warm-up, 4 runs (216 to 217 atoms): 291 to 738 s each on 16 vCPUs (AMD EPYC).", "PBEsol single point without a core hole, in VASP, from a semilocal warm-up (216 atoms): 126 s on 16 vCPUs (Intel Xeon)."]}